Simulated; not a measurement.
{"formula": "Rh3PtZn4", "space_group": "P4/mmm", "property": "plasma frequency and Fermi velocity", "method": {"name": "r²SCAN", "program": "The DFT code and BoltzTraP2 26.3.1", "known_error": "In our tests on 28 metals, its plasma frequencies missed the measured ones by 13% in the median and were mostly too high, most of all in the magnets Fe and FeSn, at 1.7 and 2.6 times the measured."}, "notes": ["BoltzTraP2 interpolated the bands from 198 irreducible k-points. The sums over the Fermi surface are at 300 K, without spin–orbit coupling. The plasma frequency is Drude's, unscreened. All electrons are taken to have one mean free path λ, which isn't calculated. Correlations that make electrons heavier are left out."], "values": {"plasma_frequency_eV": 6.0, "rms_fermi_velocity_1e5_m_per_s": 7.27, "resistivity_times_mean_free_path_1e-16_ohm_m2": 10.3, "lowest_plasma_frequency_eV": 4.87, "highest_plasma_frequency_eV": 6.49, "resistivity_times_mean_free_path_along_best_axis_1e-16_ohm_m2": 8.71, "resistivity_times_mean_free_path_along_worst_axis_1e-16_ohm_m2": 16.5}, "structure": {"cell": {"a": 3.001, "c": 11.969}, "sites": [["Rh", "1a", 0, 0, 0], ["Rh", "2g", 0, 0, 0.2473], ["Pt", "1b", 0, 0, 0.5], ["Zn", "2h", 0.5, 0.5, 0.1235], ["Zn", "2h", 0.5, 0.5, 0.3688]], "relaxed_in": "r²SCAN", "starting_structure": "a calculated one from the Alexandria database"}, "ground_state": {"method": "r²SCAN", "program": "dft", "energy_above_hull_meV_per_atom": 15, "magnetic_order": "none"}, "notes_on_the_results": {"notes": ["The plasma frequency is 6.49 eV in the ab plane and 4.87 along c, with a root mean square of 6.00. On their own k-mesh, these sums have 0.35 states per eV and atom at the Fermi level.", "The resistivity times λ is 8.71 × 10⁻¹⁶ Ω m² in the ab plane and 16.5 along c, with a harmonic mean of 10.3.", "The remaining notes are on the crystal's structure and ground state.", "The crystal lies 15 meV per atom above another structure of this formula, one built by analogy with a form of Sc₄Rh₃Pt, in space group R-3m."]}, "run_times": {"this_property": ["r²SCAN single point with band energies, 2 runs (8 atoms, 392 k-points): 20 s (bands at 84 k-points) and 31 s (bands at 198 k-points) on 4 vCPUs (Intel Xeon).", "r²SCAN single point with band energies (8 atoms, 392 k-points, bands at 320 k-points): 11 s on 16 vCPUs (AMD EPYC).", "BoltzTraP2, band interpolation and Boltzmann transport, 2 runs (8 atoms): 16 s (11 bands, 198 irreducible k-points) and 17 s (10 bands, 84 irreducible k-points) on 4 vCPUs (AMD EPYC).", "Together these used 8.5 vCPU-minutes."]}}